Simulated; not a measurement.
{"molecule": "Sb(NH2)3", "what": "How triamidoantimony ionises, takes up an electron and breaks into ions, in the gas", "formula": "H6N3Sb", "ligands": {"NH2": "amido"}, "about": "Each species is calculated as one molecule in vacuum, in its lowest form found. Molecules are chosen to fill series, and some have never been made.", "series": ["The ions of M(NH2)3, in the gas", "The ions of SbX3, in the gas", "The ions of SbH₃₋ₙ(NH2)ₙ, in the gas", "The ions of SbBr₃₋ₙ(NH2)ₙ, in the gas", "The ions of Sb(NH2)ₙ, in the gas", "Ions by the loss of NH2 from M(NH2)3, in the gas", "Ions by the loss of X from SbX3, in the gas", "Ions by the loss of NH2 from Sb(NH2)ₙ, in the gas"], "method": {"program": "PySCF 2.15.1, with density fitting. Our own code converges most of its orbitals, by direct minimisation, moves the atoms, and does some of its sums in a faster order.", "structures": "Relaxed in ωB97X-D3(BJ) and def2-TZVP (def2-SVP on C and H past 12 atoms), with core potentials beyond Kr, and with diffuse s and p functions for an anion. Differences of its forces gave the harmonic vibrations. Hirshfeld's charges and spins rest on spherical, spin-restricted Hartree–Fock atoms in their ground configurations, with fractional fillings.", "search": "A neutral's shapes, conformers and spins were searched with the learned potential OrbMol-v2, and then with DFT. Each ion was relaxed in its likely spins, first in def2-SVP, from the neutral's structure, from forms that the potential proposed and, with up to 8 atoms, from stretched and bent ones. It's the lowest form that any start reached, even if its bonds changed. Other isomers weren't searched for, and may lie lower.", "energies": "Differences of single points on those structures, with all electrons and scalar relativity (X2C), in x2c-TZVPPall with diffuse s, p and d functions (on H, x2c-TZVPall with a diffuse s). Each electronic state is the lowest found in ωB97X-D3(BJ), and the other methods start from it. Open shells are unrestricted, and so is a singlet where that was found to lower it. The main method is ωB97M-V, whose VV10 term is added after convergence, and B2GP-PLYP is a double hybrid. Each species has the spin that is lowest in ωB97M-V, unless all three other functionals put another lower. PBE0, and r²SCAN more so, tend to spread a hole or an extra electron too widely, which makes such ions too stable. An anion counts only if it holds its electron, in ωB97M-V and at its own structure, since the energy of one that doesn't depends on the basis.", "CCSD(T)": "On BHandHLYP's determinant of the same state, in x2c-QZVPPall with diffuse s to f functions (on H, x2c-TZVPPall with diffuse s and p). The empty orbitals are cut to the natural ones with fillings over about 10⁻⁴, and MP2 adds the rest. The valence is correlated, with the outer core of groups 1 to 12 and the filled d shell of groups 13 and 14. It isn't extrapolated to a complete basis.", "shared_terms": "Every method's value includes the same spin–orbit shift, from two-component X2C with Boettger's screening, in a split-valence basis, with 30% exact and 70% non-collinear Slater exchange, whose spin part is scaled where a transition metal's spin would otherwise change. In tests that scaling itself lowered a state by up to 0.14 eV (2% of an ionisation energy), and which states had it isn't recorded. The shift can also miss much of a degenerate level's lowering, which matters most in small radicals of heavy metals. Adiabatic values and thresholds are for 0 K, with the same unscaled zero-point energies. Vertical ones have none. An affinity is positive where the anion lies below the neutral.", "neutrals_whose_search_was_refined_in_PBE0-D3(BJ)_in_dft": ["Sb(NH2)3", "Sb(NH2)2", "NH2"]}, "checks_against_measurements": ["On 58 measured vertical ionisation energies of main-group molecules (all closed-shell, and mostly halides, hydrides and organics), ωB97M-V is off by a mean of 0.14 eV (1.3%), which passes the limit of 3% that was set beforehand, as do its trends. It had no case like this one, so this counts as unchecked.", "On 34 measured adiabatic ionisation energies of main-group molecules (mostly small hydrides, halides and alkyls, and none of Ga, In, Sn or Zn), ωB97M-V is off by a mean of 0.16 eV (1.6%), which passes the limit of 3% that was set beforehand, as do its trends. It had no case like this one, so this counts as unchecked.", "On 16 measured thresholds of dissociative ionisation (of halomethanes, three hydrides and three carbonyls), ωB97M-V is off by a mean of 0.25 eV (2.1%), which passes the limit of 3% that was set beforehand, as do its trends. It had no case like this one, so this counts as unchecked.", "Vertical affinities and the other thresholds have no check of their own."], "check_of_the_search": "120 of these molecules, of up to 25 atoms, were drawn at random and calculated again from other starts, with twice the search. Of 63 main-group ones, 59 kept their ionisation energies and adiabatic affinity within 0.05 eV (about 0.5% of an ionisation energy), and in 1 a value changed by over 0.2 eV or only one search found the ion. Of 57 with a transition metal, 54 kept their ionisation energies and adiabatic affinity within 0.05 eV (about 0.5% of an ionisation energy), and in none a value changed by over 0.2 eV or only one search found the ion.", "check_in_a_second_code": "Psi4 1.11 repeated ωB97M-V's single points for 56 small molecules drawn at random, from its own first guess and with no search for the electronic state. Of 99 adiabatic ionisation energies and affinities, 88 agree within 0.02 eV (about 0.2% of an ionisation energy, or 1% of an affinity), and 9 differ by over 0.1 eV. In 8 of those Psi4's total energies are the higher, as they would be if it stopped in a higher state. The median difference is 0.3 meV. ", "ionisation": {"vertical_ionisation_energy": {"eV": {"ωB97M-V": 8.76, "PBE0-D3(BJ)": 8.56, "r²SCAN-D4": 8.39, "B2GP-PLYP-D3(BJ)": 8.77, "CCSD(T)": 8.81}, "agreement": "They agree on its sign, and span 0.42 eV (5% of ωB97M-V's).", "of_which_eV": {"spin–orbit": -0.02}}, "adiabatic_ionisation_energy": {"eV": {"ωB97M-V": 8.18, "PBE0-D3(BJ)": 7.97, "r²SCAN-D4": 7.85, "B2GP-PLYP-D3(BJ)": 8.12, "CCSD(T)": 8.22}, "agreement": "They agree on its sign, and span 0.37 eV (5% of ωB97M-V's).", "of_which_eV": {"zero-point": 0.01, "spin–orbit": 0.0}}, "the_ion's_relaxation_from_the_neutral's_structure_in_ωB97M-V_eV": -0.6, "the_orbital_that_is_emptied_in_ωB97M-V": {"percent_on": {"N 2p": 55, "Sb 5p": 26, "Sb 5s": 14}, "rms_radius_Å": 1.9, "without_that_electron_it_is_a": "doublet"}}, "attachment": {"notes": ["At the neutral's structure, Sb(NH2)3⁻ isn't bound in these calculations, so no vertical affinity is given.", "No form of Sb(NH2)3⁻ was found that holds its electron and lies less than 1 eV above Sb(NH2)3, in ωB97X-D3(BJ) and without zero-point energy."]}, "breaking": {"a_threshold_is": "The least energy that an electron has to bring, for two parts at rest in their lowest forms. An ion can appear later than that, since no barrier or rate of breaking is calculated, and attachment happens only at the molecule's resonances, which aren't calculated either. A negative threshold means that the step gives out energy. To break a bond into neutrals or an ion pair, an electron usually has to excite the molecule first, which can take several eV more than the energy given. Only the breaks that are listed were calculated, and another, such as one within a ligand or the loss of H2 or HX, may need less.", "breaks": [{"parts": [{"species": "Sb(NH2)2", "name": "diamidoantimony", "spins": {"Sb(NH2)2": "doublet", "Sb(NH2)2⁺": "singlet", "Sb(NH2)2⁻": "singlet"}, "in_ωB97M-V_eV": {"adiabatic ionisation energy": 6.43, "adiabatic electron affinity": 0.92}}, {"species": "NH2", "name": "amino radical", "spins": {"NH2": "doublet", "NH2⁺": "triplet", "NH2⁻": "singlet"}, "in_ωB97M-V_eV": {"adiabatic ionisation energy": 11.11, "adiabatic electron affinity": 0.67}}], "thresholds": [{"bond dissociation energy at 0 K": "Sb(NH2)3 → Sb(NH2)2 + NH2", "eV": {"ωB97M-V": 2.91, "PBE0-D3(BJ)": 2.82, "r²SCAN-D4": 2.74, "B2GP-PLYP-D3(BJ)": 2.89, "CCSD(T)": 2.96}, "agreement": "They agree on its sign, and span 0.22 eV (8% of ωB97M-V's).", "of_which_eV": {"zero-point": -0.2, "spin–orbit": -0.01}}, {"dissociative ionisation": "e⁻ + Sb(NH2)3 → Sb(NH2)2⁺ + NH2 + 2 e⁻", "eV": {"ωB97M-V": 9.34, "PBE0-D3(BJ)": 9.26, "r²SCAN-D4": 9.18, "B2GP-PLYP-D3(BJ)": 9.26, "CCSD(T)": 9.38}, "agreement": "They agree on its sign, and span 0.20 eV (2% of ωB97M-V's).", "of_which_eV": {"zero-point": -0.16, "spin–orbit": 0.0}, "dissociation_energy_of_Sb(NH2)3⁺_into_these_in_ωB97M-V_eV": 1.17}, {"dissociative ionisation": "e⁻ + Sb(NH2)3 → Sb(NH2)2 + NH2⁺ + 2 e⁻", "eV": {"ωB97M-V": 14.02, "PBE0-D3(BJ)": 13.91, "r²SCAN-D4": 13.82, "B2GP-PLYP-D3(BJ)": 13.97, "CCSD(T)": 14.08}, "agreement": "They agree on its sign, and span 0.26 eV (2% of ωB97M-V's).", "of_which_eV": {"zero-point": -0.26, "spin–orbit": -0.01}, "dissociation_energy_of_Sb(NH2)3⁺_into_these_in_ωB97M-V_eV": 5.84}, {"dissociative attachment": "e⁻ + Sb(NH2)3 → Sb(NH2)2⁻ + NH2", "eV": {"ωB97M-V": 1.99, "PBE0-D3(BJ)": 1.98, "r²SCAN-D4": 1.94, "B2GP-PLYP-D3(BJ)": 2.02, "CCSD(T)": 2.0}, "agreement": "They agree on its sign, and span 0.08 eV (4% of ωB97M-V's).", "of_which_eV": {"zero-point": -0.21, "spin–orbit": -0.02}}, {"dissociative attachment": "e⁻ + Sb(NH2)3 → Sb(NH2)2 + NH2⁻", "eV": {"ωB97M-V": 2.24, "PBE0-D3(BJ)": 2.28, "r²SCAN-D4": 2.2, "B2GP-PLYP-D3(BJ)": 2.24, "CCSD(T)": 2.24}, "agreement": "They agree on its sign, and span 0.08 eV (4% of ωB97M-V's).", "of_which_eV": {"zero-point": -0.21, "spin–orbit": -0.01}}, {"ion pair": "e⁻ + Sb(NH2)3 → Sb(NH2)2⁺ + NH2⁻ + e⁻", "eV": {"ωB97M-V": 8.67, "PBE0-D3(BJ)": 8.72, "r²SCAN-D4": 8.65, "B2GP-PLYP-D3(BJ)": 8.62, "CCSD(T)": 8.66}, "agreement": "They agree on its sign, and span 0.10 eV (1% of ωB97M-V's).", "of_which_eV": {"zero-point": -0.17, "spin–orbit": 0.0}}]}], "notes": ["In ωB97M-V the lowest dissociative ionisation here is e⁻ + Sb(NH2)3 → Sb(NH2)2⁺ + NH2 + 2 e⁻, at 9.34 eV. It's the lowest in the other methods too.", "In ωB97M-V the lowest dissociative attachment here is e⁻ + Sb(NH2)3 → Sb(NH2)2⁻ + NH2, at 1.99 eV. It's the lowest in the other methods too."]}, "structures": [{"species": "Sb(NH2)3", "spin": "singlet", "in_ωB97X-D3(BJ)": {"parts": [{"part": "Sb", "count": 1, "Hirshfeld_charge_e": 0.44}, {"part": "NH2", "count": 3, "distances_Å": {"Sb–N": 2.015}, "Hirshfeld_charge_e": -0.15}], "angles_degrees": {"N–Sb–N": [89, 107]}, "zero_point_energy_eV": 2.095, "atoms_Å": "Sb 0.000 0.000 0.000; N -1.613 -0.148 1.199; H -1.463 -0.003 2.188; H -2.425 0.370 0.887; N -1.193 -0.428 -1.578; H -0.721 -0.318 -2.467; H -1.578 -1.364 -1.532; N 0.081 1.912 -0.631; H 0.626 2.556 -0.074; H -0.814 2.321 -0.866"}}, {"species": "Sb(NH2)3⁺", "spin": "doublet", "⟨S²⟩_in_ωB97M-V": 0.77, "starts_relaxed": {"by the learned potential": 28, "by DFT": 3}, "in_ωB97X-D3(BJ)": {"parts": [{"part": "Sb", "count": 1, "Hirshfeld_charge_e": 0.77, "Hirshfeld_spin": 0.34}, {"part": "NH2", "count": 3, "distances_Å": {"Sb–N": 1.973}, "Hirshfeld_charge_e": 0.08, "Hirshfeld_spin": 0.22}], "angles_degrees": {"N–Sb–N": [101]}, "zero_point_energy_eV": 2.101, "atoms_Å": "Sb 0.000 0.000 0.000; N -1.550 0.174 1.208; H -1.372 0.185 2.206; H -2.338 -0.427 0.988; N -0.864 -0.769 -1.598; H -0.720 -0.251 -2.459; H -0.764 -1.766 -1.755; N 0.226 1.874 -0.573; H 1.143 2.161 -0.897; H -0.168 2.568 0.056"}}], "run_times": ["ωB97X-D3(BJ) relaxations of a neutral species, with its vibrations, and its single points in four functionals and with spin–orbit coupling, and its ions at that structure, its Hartree–Fock orbitals and its dipole in small fields, in PySCF, 3 runs (3 to 10 atoms): 36 to 518 s each on 4 vCPUs (AMD EPYC, Intel Xeon).", "CCSD(T) in a quadruple-zeta basis, in PySCF, 2 runs (10 atoms): 176 to 431 s each on 8 vCPUs (AMD EPYC).", "search over the ions' shapes, conformers and spins, with the learned potential OrbMol-v2, 3 runs (3 to 10 atoms): 16 to 47 s each on 4 vCPUs (AMD EPYC).", "ωB97X-D3(BJ) relaxations of a cation, with its vibrations, and its single points in four functionals and with spin–orbit coupling, in PySCF, 3 runs (3 to 10 atoms): 22 to 826 s each on 4 vCPUs (AMD EPYC).", "ωB97X-D3(BJ) relaxations of an anion, in PySCF (10 atoms): 361 s on 4 vCPUs (AMD EPYC).", "CCSD(T) in a quadruple-zeta basis, in PySCF, 6 runs (3 to 7 atoms): 9 to 194 s each on 4 vCPUs (AMD EPYC).", "ωB97X-D3(BJ) relaxations of an anion, with its vibrations, and its single points in four functionals and with spin–orbit coupling, in PySCF, 2 runs (3 to 7 atoms): 26 to 339 s each on 4 vCPUs (AMD EPYC)."]}